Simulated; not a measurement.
{"material": "amorphous Ge₂₁P₉Se₇₀", "family": "selector and phase-change alloys", "design": {"base": "Se", "second": "Ge", "second_percent": 21, "third": "P", "third_percent": 9, "fourth": null, "fourth_percent": 0}, "nominal_atomic_percent": {"Ge": 21.0, "P": 9.0, "Se": 70.0}, "method": "One cell of this glass, which learned potentials quenched from the melt and DFT then relaxed. One cell's values scatter about the glass's. The melts were cooled under a load, which was chosen to bring six trial glasses near their measured densities. So fast a quench leaves more disorder than a real glass has, and the composition may really crystallise or unmix. VASP then calculated the cells in r²SCAN+rVV10 at one k-point, without spin. A learned potential proposes how the ions follow a strain or a field, and directions in which it slides are pinned. That can leave one cell's modulus a fifth too high. The moduli are Voigt's averages, an upper bound. Neighbours are counted within 0.4 Å of the sum of their covalent radii but not across four-membered rings, and their means are over the atoms. The mean bond length averages each kind of bond's median. The formation energy is from the elements' crystals and molecules, with no correction. The electrons' responses are plain r²SCAN's. The spectrum is of independent electrons on a finer mesh, with the empty bands raised by HSE06's shift. Tauc's line is fitted where α is 100,000 to 400,000 per cm. The index is at 1550 nm, from that spectrum alone. The index leaves out the defects' absorption, below the Tauc gap or under 0.25 eV in r²SCAN. A nearly gapless cell's index can be a fifth from the others'.", "check_against_measurements": {"summary": "Against measurements on chalcogenide films and glasses, this method's mean error, and its root-mean-square error in a change, were: density 3% low and 4% (32 cases, and 1 with no value); Young's modulus 14% low and 20% (32 cases); index 7% high and 11% (18 cases); dielectric constant κ 4% high and 24% (8 cases, and 2 with no value); Tauc gap 22% low and 29% (27 cases). Over amorphous materials of all sorts, they were 1% high and 2% for 50 bond lengths, and 1% high and 13% for 53 coordination numbers. Between like materials the Tauc gap did no better than predicting no change. There were too few cases to judge dielectric constant κ. No formation energy or thermal conductivity was compared.", "properties": {"density": {"bar": "met", "least_change_taken_as_resolved": "10%"}, "Young's modulus": {"bar": "missed, with an error in a change of 20%, against a bar of 13% and 44% for predicting no change", "least_change_taken_as_resolved": "22%"}, "refractive index": {"bar": "missed, with an error in a change of 11%, against a bar of 3.5% and 22% for predicting no change", "least_change_taken_as_resolved": "13%"}, "mean bond length": {"bar": "missed, with an error in a change of 2.7% among films, against a bar of 2% and 22% for predicting no change", "least_change_taken_as_resolved": "4%"}, "mean coordination number": {"bar": "missed, with an error in a change of 13% (15% among films), against a bar of 10% and 69% for predicting no change", "least_change_taken_as_resolved": "17%"}}, "failed": {"Tauc gap, between like materials": "an error in a change of 29%, against a bar of 9% and 24% for predicting no change"}}, "atoms_in_the_cell": {"Ge": 21, "P": 10, "Se": 71}, "density_g_per_cm3": 3.957, "youngs_modulus_gpa": 14.933, "mean_coordination": 2.51, "mean_bond_length_angstrom": 2.362, "formation_energy_ev_per_atom": -0.115, "bulk_modulus_gpa": 10.167, "shear_modulus_gpa": 5.948, "failures": [], "structure_from_the_learned_potential": {"cubic_cell_side_angstrom": 14.675, "positions_angstrom": {"Ge": [[9.195, 1.215, 7.376], [8.393, 12.421, 13.573], [12.792, 2.392, 0.327], [11.467, 5.679, 0.253], [7.966, 13.087, 2.441], [3.423, 9.253, 2.476], [9.931, 9.561, 9.865], [11.216, 3.942, 6.424], [12.323, 2.212, 8.575], [7.779, 7.272, 11.399], [0.388, 13.127, 3.952], [0.246, 7.995, 8.611], [7.739, 13.759, 5.751], [4.519, 5.892, 1.916], [1.943, 7.529, 0.001], [3.752, 1.603, 9.771], [12.079, 11.347, 12.285], [5.855, 13.936, 11.384], [13.521, 14.391, 12.537], [12.882, 4.681, 3.324], [3.608, 4.62, 8.32]], "P": [[8.492, 8.675, 4.32], [9.664, 11.264, 6.314], [1.692, 4.545, 2.951], [6.866, 3.27, 0.078], [5.562, 14.619, 0.442], [1.463, 7.294, 11.39], [12.907, 11.223, 5.203], [1.338, 1.233, 1.956], [7.066, 5.83, 8.111], [9.064, 7.428, 1.132]], "Se": [[3.304, 9.293, 13.735], [0.091, 7.162, 13.25], [10.043, 12.495, 2.932], [6.383, 4.424, 2.005], [9.898, 8.99, 6.122], [10.36, 1.201, 9.447], [10.022, 14.411, 5.703], [5.982, 6.624, 9.952], [1.367, 8.077, 2.229], [2.198, 3.295, 6.919], [12.522, 1.949, 6.212], [14.029, 11.053, 13.663], [11.76, 2.731, 2.455], [7.138, 10.593, 14.509], [3.18, 5.479, 0.004], [12.271, 13.225, 10.88], [2.594, 11.18, 5.619], [4.779, 13.342, 13.424], [7.038, 0.28, 7.67], [4.302, 12.876, 9.901], [8.929, 3.377, 6.414], [4.183, 9.792, 4.64], [9.501, 5.181, 1.451], [13.303, 6.261, 1.647], [14.276, 12.825, 6.171], [5.43, 8.068, 1.973], [6.243, 7.221, 6.43], [10.246, 8.374, 2.883], [12.069, 4.581, 8.564], [6.574, 14.461, 3.82], [6.305, 4.492, 12.872], [0.162, 4.455, 4.654], [3.037, 10.891, 0.756], [13.815, 9.124, 5.411], [11.938, 9.301, 11.12], [2.402, 14.244, 1.187], [12.901, 8.541, 7.493], [12.086, 0.212, 14.402], [0.018, 6.104, 10.037], [3.61, 1.468, 7.341], [7.856, 6.515, 4.85], [14.495, 1.698, 11.587], [3.013, 3.731, 10.463], [1.751, 7.549, 6.825], [9.738, 6.157, 10.737], [11.379, 5.685, 4.849], [2.79, 2.51, 3.07], [6.215, 11.622, 1.732], [10.638, 7.763, 14.149], [14.294, 0.617, 3.278], [3.442, 7.004, 8.356], [12.129, 4.012, 13.373], [3.449, 5.518, 4.043], [9.723, 7.446, 8.736], [8.009, 9.634, 11.31], [7.971, 14.444, 0.256], [6.834, 6.713, 13.495], [2.719, 12.857, 3.862], [0.502, 2.666, 0.372], [5.979, 1.497, 10.644], [5.841, 3.941, 7.75], [14.35, 1.221, 9.297], [2.603, 14.349, 10.61], [10.614, 11.747, 14.131], [0.638, 12.905, 13.01], [8.114, 13.149, 11.328], [7.391, 11.44, 6.119], [13.686, 11.404, 3.045], [1.137, 9.339, 10.359], [10.19, 11.531, 8.568], [5.034, 2.015, 14.23]]}}, "structure_relaxed_by_dft": {"cubic_cell_side_angstrom": 14.617, "positions_angstrom": {"Ge": [[9.159, 1.257, 7.298], [8.34, 12.304, 13.453], [12.776, 2.388, 0.33], [11.405, 5.65, 0.243], [7.895, 12.94, 2.427], [3.403, 9.202, 2.538], [9.938, 9.496, 9.841], [11.196, 3.975, 6.372], [12.281, 2.21, 8.531], [7.8, 7.241, 11.382], [0.408, 13.044, 3.906], [0.228, 7.969, 8.55], [7.689, 13.713, 5.696], [4.526, 5.901, 1.903], [1.901, 7.491, 0.049], [3.714, 1.658, 9.8], [12.043, 11.301, 12.273], [5.835, 13.885, 11.306], [13.524, 14.332, 12.517], [12.866, 4.717, 3.279], [3.596, 4.67, 8.379]], "P": [[8.431, 8.652, 4.301], [9.614, 11.22, 6.33], [1.728, 4.524, 2.935], [6.822, 3.257, 0.069], [5.584, 14.516, 0.416], [1.43, 7.341, 11.369], [12.834, 11.091, 5.064], [1.364, 1.219, 1.934], [7.012, 5.803, 8.06], [8.971, 7.375, 1.126]], "Se": [[3.228, 9.291, 13.765], [0.058, 7.113, 13.209], [9.93, 12.309, 3.048], [6.375, 4.416, 1.987], [9.86, 8.958, 6.071], [10.304, 1.208, 9.394], [9.97, 14.404, 5.601], [6.002, 6.606, 9.928], [1.374, 7.935, 2.315], [2.138, 3.391, 6.993], [12.452, 1.942, 6.154], [13.948, 11.047, 13.725], [11.713, 2.777, 2.43], [7.103, 10.468, 14.406], [3.205, 5.484, 14.594], [12.208, 13.197, 10.883], [2.581, 11.153, 5.638], [4.797, 13.24, 13.358], [6.981, 0.348, 7.583], [4.226, 12.876, 9.831], [8.898, 3.434, 6.359], [4.195, 9.753, 4.689], [9.436, 5.12, 1.415], [13.268, 6.301, 1.604], [14.099, 12.766, 6.071], [5.442, 8.084, 1.969], [6.153, 7.117, 6.35], [10.17, 8.353, 2.826], [12.076, 4.588, 8.521], [6.457, 14.316, 3.758], [6.238, 4.464, 12.806], [0.192, 4.393, 4.608], [2.831, 10.845, 0.87], [13.818, 9.045, 5.322], [11.936, 9.246, 11.105], [2.414, 14.175, 1.166], [12.832, 8.441, 7.389], [12.149, 0.166, 14.441], [0.056, 6.093, 10.007], [3.532, 1.534, 7.372], [7.854, 6.48, 4.808], [14.464, 1.71, 11.548], [2.991, 3.771, 10.544], [1.772, 7.527, 6.79], [9.754, 6.115, 10.702], [11.361, 5.721, 4.801], [2.837, 2.506, 3.023], [6.131, 11.538, 1.632], [10.506, 7.699, 14.052], [14.28, 0.615, 3.285], [3.475, 7.068, 8.344], [12.076, 3.975, 13.297], [3.473, 5.497, 4.04], [9.658, 7.408, 8.689], [7.998, 9.624, 11.25], [7.99, 14.318, 0.242], [6.738, 6.703, 13.428], [2.76, 12.841, 3.897], [0.533, 2.694, 0.377], [5.977, 1.514, 10.59], [5.793, 3.899, 7.796], [14.311, 1.22, 9.262], [2.569, 14.343, 10.651], [10.533, 11.649, 14.086], [0.675, 12.769, 12.891], [8.095, 13.112, 11.222], [7.353, 11.403, 6.207], [13.686, 11.32, 2.939], [1.087, 9.36, 10.291], [10.286, 11.444, 8.514], [5.03, 1.972, 14.158]]}}, "run_times": ["melt and quench on a learned NEP in LAMMPS, and an anneal on PET-MAD-S 1.6, 6 runs (98 to 102 atoms): 1,120 to 1,250 s each on 4 vCPUs (AMD EPYC).", "r²SCAN+rVV10 relaxation in VASP, 6 runs (98 to 102 atoms): 399 to 2,463 s each on 16 vCPUs (AMD EPYC, Intel Xeon).", "r²SCAN response to a field in VASP, 4 runs (98 to 102 atoms): 1,051 to 2,806 s each on 16 vCPUs (AMD EPYC, Intel Xeon).", "r²SCAN+rVV10 force constants in VASP, 4 runs (98 to 102 atoms): 510 to 868 s each on 16 vCPUs (AMD EPYC, Intel Xeon).", "r²SCAN+rVV10 elastic constants in VASP, 6 runs (98 to 102 atoms): 704 to 1,422 s each on 16 vCPUs (AMD EPYC, Intel Xeon).", "HSE06 levels in VASP, 4 runs (98 to 102 atoms): 136 to 233 s each on 16 vCPUs (AMD EPYC, Intel Xeon).", "r²SCAN optical spectrum in VASP, 4 runs (98 to 102 atoms): 357 to 824 s each on 16 vCPUs (AMD EPYC, Intel Xeon)."]}